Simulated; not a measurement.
{"formula": "V3Cu2", "space_group": "I4/mmm", "property": "optical response and colour of a metal", "method": {"name": "r²SCAN", "program": "dft", "known_error": "In our tests on 21 metals, its reflectance near 633 nm missed the measured one by 4 percentage points in the median, but by 19 to 28 in copper, TiN and AuAl₂, and in an earlier test by 38 in VN."}, "notes": ["The spectrum is that of independent particles, without local fields or spin–orbit coupling. The free electrons' damping isn't calculated, but taken as 0.1 eV. The transitions between bands are smeared by 0.1 eV, and their lifetimes, which would smooth peaks and dips, are left out.", "A reflectance is a flat surface's at normal incidence, and the colour is that of its mirror reflection in daylight. They and ε are means over polarisations. The film is free-standing and has that mean ε, and the sunlight is AM1.5G. The sphere is far smaller than the wavelength, and a value for a range is a mean over photon energy.", "r²SCAN puts the filled d bands of Cu too high, so any transitions from them begin too low, in a true metal by some tenths of an eV. These are the figures of the magnetic order that is given, and can change much with that order. The plasma energy and colour can be far off if the moments are false.", "The lowest plasmon is taken as the first energy at which ε₁ rises through zero with an ε₂ under 2, or under 5 if that zero is sharp. The strongest peak of energy loss can lie far higher. Over 8 eV ε₁ often grazes zero, so the plasmon can be many eV wide, and another zero could have counted. Its energy hasn't been tested against measurement.", "The remaining notes are on the crystal's structure and ground state.", "r²SCAN can give a metal moments that are too large, or that the real one lacks, and can choose the wrong order."], "values": {"unscreened_plasma_energy_of_free_electrons_eV": 3.26, "polarisation_of_plasmon_and_onset": "across c", "lowest_plasmon_eV": 15.02, "interband_onset_eV": null, "reflectance_percent": {"450 nm": 57, "550 nm": 58, "633 nm": 58, "650 nm": 58}, "permittivity_at_633_nm": {"ε1": 4.1, "ε2": 29}, "interband_ε2": {"0.5 eV": 66, "0.75 eV": 40, "1 eV": 43, "1.25 eV": 42, "1.5 eV": 33, "2 eV": 29, "3 eV": 22, "5 eV": 10}, "colour_CIELAB": {"L*": 80, "a*": 1, "b*": 0, "C*": 1}, "sunlight_absorbed_by_an_opaque_piece_percent": 40, "daylight_through_a_10_nm_film_percent": 16, "width_of_hyperbolic_range_eV": null, "absorption_of_a_small_sphere_in_water_um2_per_um3": {"400 to 700 nm": 10, "700 to 1350 nm": 3.7}, "mean_interband_ε2_from_800_to_2500_nm": 43}, "structure": {"cell": {"a": 3.024, "c": 13.973}, "sites": [["V", "2a", 0, 0, 0], ["V", "4e", 0, 0, 0.399], ["Cu", "4e", 0, 0, 0.2045]], "relaxed_in": "r²SCAN", "starting_structure": "a calculated one from the Open Quantum Materials Database"}, "ground_state": {"method": "r²SCAN", "program": "dft", "energy_above_hull_meV_per_atom": 0, "magnetic_order": "antiferromagnetic"}, "notes_on_the_results": {"notes": ["The free electrons' plasma energy is 3.26 eV (3.5 across c and 2.7 along c). The plasmon is given for light polarised across c, where the crystal conducts best. That polarisation's ε₁ first rises through zero at 0.79 eV, but with an ε₂ of 40 that is too damped to count as a plasmon. The lowest zero that is sharp, or has little loss, is the plasmon at 15.02 eV.", "For light polarised across c, the ε₂ of the transitions between bands is already over 1 at 0.3 eV, the lowest energy that is looked at, so no onset is given. A clear window, in which it stays under 1 just above the plasmon, is looked for only where the plasmon lies under 5 eV.", "At 633 nm, depending on the polarisation, it reflects 56% across c and 60% along c, a contrast of 4 points.", "The absorption of a small sphere of it in water has no strong, clear peak between 0.5 and 5 eV, but rises to 51 μm² per μm³ by 5 eV. The sphere's plasmon needs ε₁ near −3.5 and a small ε₂.", "From 2.12 eV to 2.81 eV, ε₁ is negative for one polarisation and positive for another, and that is the widest of several such stretches. But to count as hyperbolic it has to be larger in size than ε₂ in both, and no such range is 0.05 eV wide. Within that stretch it comes nearest at 2.56 eV, where ε is 5.2 + 23i across c and −5.3 + 23i along c.", "The order of its spins splits polarisations that the structure makes alike, so its contrast between polarisations and any hyperbolic range may owe something to that order, and aren't given as values."]}, "run_times": {"this_property": ["r²SCAN single point with independent-particle optics (10 atoms, 800 k-points, 71 empty bands, spin-polarised): 26 min on 16 vCPUs (AMD EPYC)."]}}